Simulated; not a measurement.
{"formula": "CaMgOS", "space_group": "Pca2_1", "property": "surface energy and band edges", "of": {"face": "(1 2 0)", "termination": "CaS, with MgO at 1.50 Å beneath it as cut"}, "method": {"name": "r²SCAN on a slab, with HSE06 for the band edges that are marked so", "program": "dft", "known_error": "In our tests on ten faces, ionisation energies were on average 0.4 eV off in HSE06 and 0.8 in r²SCAN, and up to 1.1 and 1.7 too low (MgO), and seven faces' affinities 0.3 and 0.4 eV off on average, and up to 0.9 and 1.2; the surface energy is untested."}, "notes": ["The cut isn't flat, but goes round some atoms.", "The cut breaks 12.2 Ca–S (2.87 to 2.88 Å) and 2.4 Mg–O (1.94 Å) bonds per nm², for the two new faces together.", "The slab is bare and stoichiometric. A learned potential (PET-OMat) chose its cut and starting positions, from which r²SCAN relaxed it, with its middle held. A reconstruction may have been missed.", "The remaining notes are on the crystal's structure and ground state.", "The gap in r²SCAN is typically 20 to 30% too narrow, by our tests."], "structure": {"cell": {"a": 5.846, "b": 8.811, "c": 5.599}, "sites": [["Ca", "4a", 0.0004, 0.1668, 0], ["Mg", "4a", 0.1056, 0.5715, 0.0943], ["O", "4a", 0.0899, 0.5799, 0.4477], ["S", "4a", 0.0087, 0.1601, 0.4996]], "relaxed_in": "r²SCAN", "starting_structure": "a calculated one from the Open Quantum Materials Database", "slab": {"atoms": 80, "thickness_A": 17.6, "surface_cell": {"a": 5.6, "b": 14.64, "gamma": 90.0}}}, "values": {"surface_energy_J_per_m2": 0.85, "ionisation_energy_eV": 5.31, "electron_affinity_eV": 1.86, "ionisation_energy_hse06_eV": 5.69, "electron_affinity_hse06_eV": 1.57, "gap_at_face_eV": 3.45, "tensile_surface_stress_averaged_over_directions_N_per_m": 0.4, "outer_atoms_move_out_from_slab_middle_A": {"Ca": -0.13, "S": 0.03}}, "ground_state": {"method": "r²SCAN", "program": "dft", "energy_above_hull_meV_per_atom": 128, "magnetic_order": "none"}, "run_times": {"this_property": ["The learned potential PET-OMat, first guess at the structure, which DFT may not use (16 atoms): 9 s on 4 vCPUs (AMD EPYC).", "The learned potential PET-OMat, screening and relaxations of candidate slabs, 3 runs (at most 128 atoms): from 44 s (1 face) to 4.2 min (12 faces) on 16 vCPUs, summing to 6.3 min.", "r²SCAN relaxation in a fixed cell, 6 runs (cell with vacuum): from 16 s (48 atoms, 9 k-points, 2 steps) to 40 s (80 atoms, 6 k-points, 5 steps) on 16 vCPUs (Intel Xeon), summing to 2.5 min.", "r²SCAN single point, 7 runs: from 22 s (16 atoms, 56 k-points) to 70 s (48 atoms, 3 k-points, cell with vacuum) on 4 vCPUs (Intel Xeon), summing to 4.8 min.", "r²SCAN single point, 5 runs (cell with vacuum): from 15 s (32 atoms, 12 k-points) to 55 s (80 atoms, 8 k-points) on 16 vCPUs (Intel Xeon), summing to 3.1 min.", "r²SCAN single point with band energies, 3 runs (cell with vacuum): from 1.7 min (48 atoms, 12 k-points, bands at 29 k-points) to 4.8 min (80 atoms, 8 k-points, bands at 18 k-points) on 16 vCPUs (Intel Xeon), summing to 8.3 min.", "r²SCAN single point with band energies (16 atoms, 24 k-points, bands at 1 k-point): 8 s on 4 vCPUs (Intel Xeon).", "HSE06 single point, 4 runs: from 13 s (16 atoms, 24 k-points) to 3.1 min (48 atoms, 3 k-points, cell with vacuum) on 16 vCPUs, summing to 7.3 min.", "Together these used 7.7 vCPU-hours.", "These runs were for 3 cuts of its faces together."]}}